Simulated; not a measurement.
{"series": "Guests making the same hops into vacancies of amorphous MoN, in which only the guest changes", "guest": "Bi", "host": "amorphous MoN", "what": "One Bi atom on a site of Mo, hopping into a vacancy of that site's element beside it. A real glass needn't diffuse by vacancies, which can close up, above all when it's warm.", "method": "Plane-wave PAW DFT in our DFT code, in neutral cells at the host's own lattice, with a Gaussian smearing of 0.1 eV and no vibrational terms. r²SCAN relaxed the atoms to about 0.025 eV/Å, and ran climbing-image elastic bands to 0.06, at the one k-point (¼, ¼, ¼) and without the program's default test that a top has only one unstable direction. Its energies are single points with a search for lower electronic states, on a shifted 2×2×2 mesh, with a smooth cutoff centred on 510 eV, and are extrapolated to no smearing. PBEsol and RPBE have the same structures, scaled to the host's volume in that functional, with no relaxation or search of their own, so a very low barrier can come out negative. They start from r²SCAN's state, or for a foreign guest from V to Ni afresh, with a moment on it.", "search": "The learned potential PET-MAD-S 1.6 tried 24 random vacancies, each with up to three of its nearest like atoms. 24 stayed open at both ends of a hop with a barrier, and each took its easiest such hop. r²SCAN ran 12 of them for the host's own atom, and these are among those that it confirmed. So they aren't a fair sample of all its sites, and probably favour that atom over a guest. A guest starts from that atom's band. The potential also relaxed three bowed paths for it, and r²SCAN ran the lowest that went another way, if that was about as low. Other neighbours' hops, and the vacancy's way back round the guest, weren't tried.", "definitions": "The substitution energy is that of exchanging a host atom for the guest, with both elements as reservoirs. It and the binding count from any lower state to which the host relaxed once its atom was put back (host_settled_by_eV). A vacancy's formation energy is against its own element too. The binding is positive where the guest makes the vacancy cheaper to form. The barrier is the path's top over its start. The activation over the host's own atom is the guest's barrier, less that atom's on the same hop and less the binding. An element's reference is its crystal, relaxed in each functional: rhombohedral Bi; body-centred cubic Mo. A rate is (kT/h) exp(−barrier/kT), with that prefactor assumed, for a guest that is already at the start. It ignores the hop back, and so is no rate of diffusion. Neighbours lie within 0.45 Å of the sum of the two covalent radii. Charges and volumes are Bader's, and are null where the program warned of unstable basins at or beside the guest, and for Be, whose charges proved erratic. Moments are Hirshfeld's, and in a host that is otherwise no magnet a small one on the cell alone may be an artefact. atoms_near lists those within 3.6 Å of the guest, by their x, y and z from it in Å. band is at the one k-point, and gives each image's distance of the guest from its start in Å, and its energy in eV. Of the other bands, an unfinished one was usually stopped as too high, so its top is no saddle, and one to no well ends under 0.05 eV below its top. band's_warnings are the program's own codes. estimated_change_at_a_relaxed_volume_eV comes from the pressures and the bulk modulus, and isn't included in any value.", "lab_check": "This sort of host hasn't been checked. In metallic glasses, changes between guests in the main method's mean activation over the host's own atom missed those in measured activation energies of diffusion by 105% of their size.", "known_errors": "Sites differ, and one guest's barriers in one host scatter by a median 60% of their mean. A missed path leaves a barrier too high. Twice as many bowed paths from another seed moved 48 barriers by a mean of 0.000 eV (0.0% of their mean size). Going from the one k-point to the mesh moved 1309 barriers of voids and vacancies by a mean of 0.05 eV (5% of their mean size), and a 3×3×3 mesh then moved 16 voids' barriers by a mean of 0.02 eV (1% of their mean size). VASP's r²SCAN, on the same structures, differed from 23 barriers by a mean of 0.005 eV (0.5% of their mean size). The test of a top's order left 13 voids' barriers unchanged, 12 of them in metallic glasses. Three more, in trial cells of nitrides, gave no comparison, as the repeat found a lower start. No larger cell was tried.", "the_host": {"cells": "3 periodic cells with no surface, chosen from four or five for a low energy and no strong Bragg peak, though so small a cell can be partly ordered or demixed. Learned potentials quenched them from the melt (NEP89, under 1 GPa, at about 400 K/ps; PET-MAD-S 1.6 at about 200 K/ps), with springs to keep hot anions from pairing. The learned PET-MAD-S 1.6 annealed each briefly and kept whichever of 430 or more local disturbances, swaps of unlike atoms among them, lowered it, and r²SCAN relaxed it to about zero stress. Such a glass can still settle further, and a deposited film can be more porous, less pure or crystalline.", "atoms_in_a_cell": {"Mo": 56, "N": 56}, "in_r²SCAN_without_spin": {"density_g_cm3": 7.95, "one_cell's_rough_bulk_modulus_GPa": 240, "states_at_the_Fermi_level_per_eV_and_atom": 0.39, "mean_Bader_charges_e": {"Mo": 1.4, "N": -1.4}}}, "over_the_hops": {"on_Mo_sites": {"substitution_energy_eV": {"count": 4, "mean": {"r²SCAN": 4.35, "PBEsol": 4.18, "RPBE": 4.12}, "r²SCAN's_range": [3.15, 5.4], "r²SCAN's_standard_error": 0.59, "methods'_agreement_beyond_0.05_eV": {"on_each_member's_sign": {"agree": 4, "disagree": 0}, "on_each_pair's_order": {"agree": 5, "disagree": 1}}}, "binding_to_the_vacancy_eV": {"count": 2, "mean": {"r²SCAN": 1.88, "PBEsol": 1.74, "RPBE": 1.74}, "r²SCAN's_range": [1.42, 2.34], "r²SCAN's_standard_error": 0.46, "methods'_agreement_beyond_0.05_eV": {"on_each_member's_sign": {"agree": 2, "disagree": 0}, "on_each_pair's_order": {"agree": 1, "disagree": 0}}}, "barrier_eV": {"count": 2, "mean": {"r²SCAN": 0.55, "PBEsol": 0.57, "RPBE": 0.49}, "r²SCAN's_range": [0.35, 0.75], "r²SCAN's_standard_error": 0.2, "methods'_agreement_beyond_0.05_eV": {"on_each_member's_sign": {"agree": 2, "disagree": 0}, "on_each_pair's_order": {"agree": 1, "disagree": 0}}}, "activation_over_the_host's_own_atom_eV": {"count": 1, "mean": {"r²SCAN": -3.16, "PBEsol": -2.9, "RPBE": -2.97}, "methods'_agreement_beyond_0.05_eV": {"on_each_member's_sign": {"agree": 1, "disagree": 0}}}}}, "hops": [{"hop": 1, "cell": 1, "between_sites_of": "Mo", "no_binding": "The guest's places with and without the vacancy are 1.3 Å apart, so the difference between two sites might count as binding.", "doubts": ["At the start, the guest lies over 1 Å from its place in the hop of the host's own atom."], "barrier_eV": {"r²SCAN": 0.75, "PBEsol": 0.74, "RPBE": 0.62}, "end_over_start_eV": {"r²SCAN": 0.57, "PBEsol": 0.53, "RPBE": 0.37}, "substitution_energy_eV": {"r²SCAN": 5.34, "PBEsol": 5.14, "RPBE": 5.08}, "barrier_of_the_host's_own_atom_eV": {"r²SCAN": 0.97, "PBEsol": 1.08, "RPBE": 1.12}, "vacancy's_formation_energy_with_no_guest_eV": {"PBEsol": 2.92, "RPBE": 2.32}, "log10_of_the_hop's_rate_per_s": {"100 °C": {"r²SCAN": 2.7, "PBEsol": 2.9, "RPBE": 4.6, "spread": 1.9}, "400 °C": {"r²SCAN": 7.5, "PBEsol": 7.6, "RPBE": 8.5, "spread": 1.0}}, "in_r²SCAN": {"with_no_vacancy": {"distance_from_the_site_Å": 0.3, "neighbours": {"Mo": {"count": 9, "shortest_Å": 2.86, "mean_Å": 3.0}, "N": {"count": 3, "shortest_Å": 2.28, "mean_Å": 2.38}}, "charge_e": 0.64, "volume_Å³": 18.0, "moment_μB": 0.0}, "at_the_start": {"neighbours": {"Mo": {"count": 6, "shortest_Å": 2.75, "mean_Å": 3.06}, "N": {"count": 1, "shortest_Å": 2.31, "mean_Å": 2.31}}, "charge_e": 0.55, "volume_Å³": 22.5, "moment_μB": 0.0, "atoms_near": "N 0.88 -2.13 0.16; N 0.89 1.59 -1.96; Mo 0.06 0.47 2.70; Mo -2.56 -0.64 -1.02; N 0.60 2.31 1.64; Mo 2.53 -1.46 -0.65; N -2.11 1.33 -1.65; Mo 2.05 2.23 -0.28; N 2.07 0.04 2.35; N -1.41 -2.21 -1.79; N 1.63 -1.21 -2.47; N -0.74 -1.37 2.87; N -2.20 -2.30 0.80; Mo -0.76 -3.23 -0.16; Mo -0.84 1.31 -3.08; N -3.40 0.45 0.69; Mo -2.64 -0.88 2.14; N 3.50 0.53 -0.55"}, "at_the_top": {"neighbours": {"Mo": {"count": 5, "shortest_Å": 2.74, "mean_Å": 3.03}, "N": {"count": 2, "shortest_Å": 2.39, "mean_Å": 2.51}}, "charge_e": 0.66, "volume_Å³": 22.8, "moment_μB": 0.0, "atoms_near": "N -1.57 0.56 -1.71; N 1.50 0.77 -2.02; N 1.33 1.59 1.68; Mo -2.00 -1.53 -1.10; Mo 0.78 -0.31 2.68; N -0.25 2.95 -0.22; N -2.93 -0.35 0.71; Mo 2.66 1.49 -0.22; N 1.52 -2.79 0.13; Mo -0.23 0.54 -3.16; Mo -2.01 -1.60 2.10; N -1.59 -3.02 0.75; N -0.08 -2.08 2.83; Mo -0.49 2.03 2.85; N -0.77 -2.96 -1.81; N -1.49 0.17 3.23"}, "moving_most_across_the_top": "the guest", "at_the_end": {"neighbours": {"Mo": {"count": 8, "shortest_Å": 2.9, "mean_Å": 3.17}, "N": {"count": 2, "shortest_Å": 2.3, "mean_Å": 2.41}}, "charge_e": 0.79, "volume_Å³": 22.0, "moment_μB": 0.0}, "jump_Å": 1.7, "neighbours_left_behind": 3, "other_atoms_that_moved_over_1_Å": [], "band": [[0.0, 0.0], [0.1, 0.04], [0.3, 0.19], [0.5, 0.45], [0.9, 0.75], [1.0, 0.75], [1.1, 0.75], [1.4, 0.66], [1.6, 0.63], [1.7, 0.6], [1.7, 0.58]], "moved_with_spin": false, "rise_in_the_cell's_pressure_from_start_to_top_GPa": 0.48, "estimated_change_at_a_relaxed_volume_eV": {"barrier": -0.01}}, "notes_on_the_results": {"doubts": ["At the end, a host atom lies over 1 Å from its place in the hop of the host's own atom."]}}, {"hop": 2, "cell": 1, "between_sites_of": "Mo", "barrier_eV": {"r²SCAN": 0.35, "PBEsol": 0.41, "RPBE": 0.37}, "end_over_start_eV": {"r²SCAN": 0.27, "PBEsol": 0.37, "RPBE": 0.28}, "substitution_energy_eV": {"r²SCAN": 5.4, "PBEsol": 5.27, "RPBE": 4.98}, "binding_to_the_vacancy_eV": {"r²SCAN": 2.34, "PBEsol": 2.21, "RPBE": 2.18}, "activation_over_the_host's_own_atom_eV": {"r²SCAN": -3.16, "PBEsol": -2.9, "RPBE": -2.97}, "barrier_of_the_host's_own_atom_eV": {"r²SCAN": 1.17, "PBEsol": 1.1, "RPBE": 1.17}, "vacancy's_formation_energy_with_no_guest_eV": {"r²SCAN": 1.93, "PBEsol": 2.22, "RPBE": 1.52}, "log10_of_the_hop's_rate_per_s": {"100 °C": {"r²SCAN": 8.1, "PBEsol": 7.4, "RPBE": 7.9, "spread": 0.7}, "400 °C": {"r²SCAN": 10.5, "PBEsol": 10.1, "RPBE": 10.4, "spread": 0.4}}, "in_r²SCAN": {"with_no_vacancy": {"distance_from_the_site_Å": 0.2, "neighbours": {"Mo": {"count": 7, "shortest_Å": 2.78, "mean_Å": 3.16}, "N": {"count": 5, "shortest_Å": 2.23, "mean_Å": 2.33}}, "charge_e": 1.5, "volume_Å³": 16.0, "moment_μB": 0.0}, "at_the_start": {"neighbours": {"Mo": {"count": 6, "shortest_Å": 3.08, "mean_Å": 3.23}, "N": {"count": 5, "shortest_Å": 2.29, "mean_Å": 2.38}}, "charge_e": 1.64, "volume_Å³": 17.8, "moment_μB": 0.0, "atoms_near": "N -1.93 0.60 1.07; N -0.49 1.07 -1.98; N 1.88 1.37 -0.37; N 1.25 -1.96 0.72; N -1.49 -1.82 -0.97; N 1.73 -1.41 -1.75; N 0.31 1.92 2.28; Mo -2.79 -1.22 0.49; Mo -1.45 2.47 1.27; Mo 1.18 2.87 0.74; Mo 2.95 -1.34 -0.06; Mo 0.09 -2.68 -1.93; Mo 1.15 2.44 -2.08"}, "at_the_top": {"neighbours": {"Mo": {"count": 4, "shortest_Å": 3.06, "mean_Å": 3.18}, "N": {"count": 4, "shortest_Å": 2.3, "mean_Å": 2.32}}, "charge_e": 1.64, "volume_Å³": 18.7, "moment_μB": 0.0, "atoms_near": "N -2.17 0.73 0.20; N 1.45 1.44 -1.06; N 1.25 -1.98 -0.03; N 0.10 1.85 1.43; N -1.59 -1.72 -1.68; N 0.86 -0.93 2.67; N -0.63 1.12 -2.77; Mo -1.64 2.52 0.54; Mo -2.95 -1.16 -0.30; Mo 1.23 2.98 0.14; Mo 2.88 -1.28 -0.81; N 1.66 -1.34 -2.48; Mo 2.13 -2.17 1.70"}, "moving_most_across_the_top": "the guest", "at_the_end": {"neighbours": {"Mo": {"count": 6, "shortest_Å": 3.11, "mean_Å": 3.27}, "N": {"count": 5, "shortest_Å": 2.28, "mean_Å": 2.38}}, "charge_e": 1.64, "volume_Å³": 18.5, "moment_μB": 0.0}, "jump_Å": 1.18, "neighbours_left_behind": 4, "other_atoms_that_moved_over_1_Å": [], "band": [[0.0, 0.0], [0.0, 0.02], [0.1, 0.05], [0.1, 0.13], [0.3, 0.24], [0.6, 0.33], [0.7, 0.35], [0.8, 0.34], [1.0, 0.31], [1.1, 0.3], [1.2, 0.29]], "moved_with_spin": false, "rise_in_the_cell's_pressure_from_start_to_top_GPa": -0.1, "estimated_change_at_a_relaxed_volume_eV": {"barrier": 0.01}}}, {"hop": 3, "cell": 2, "between_sites_of": "Mo", "no_barrier": "From both sites the guest relaxed to within 1 Å of one place, so it makes no hop between them.", "substitution_energy_eV": {"r²SCAN": 3.15, "PBEsol": 2.98, "RPBE": 2.98}, "binding_to_the_vacancy_eV": {"r²SCAN": 1.42, "PBEsol": 1.28, "RPBE": 1.3}, "barrier_of_the_host's_own_atom_eV": {"r²SCAN": 1.79, "PBEsol": 1.87, "RPBE": 1.65}, "vacancy's_formation_energy_with_no_guest_eV": {"r²SCAN": 1.06, "PBEsol": 1.34, "RPBE": 0.83}, "in_r²SCAN": {"with_no_vacancy": {"distance_from_the_site_Å": 0.2, "neighbours": {"Mo": {"count": 9, "shortest_Å": 2.72, "mean_Å": 3.1}, "N": {"count": 3, "shortest_Å": 2.37, "mean_Å": 2.39}}, "charge_e": 0.67, "volume_Å³": 19.1, "moment_μB": 0.0, "cell's_moment_μB": 0.1}, "at_the_start": {"neighbours": {"Mo": {"count": 7, "shortest_Å": 2.8, "mean_Å": 3.16}, "N": {"count": 1, "shortest_Å": 2.47, "mean_Å": 2.47}}, "charge_e": 0.61, "volume_Å³": 22.0, "moment_μB": 0.0, "cell's_moment_μB": 0.5, "atoms_near": "N -0.90 2.23 -0.56; N -0.94 -2.55 -0.02; Mo 0.97 2.62 0.11; Mo -2.45 -1.22 0.65; N 2.14 -1.75 0.55; N 0.80 -1.56 -2.21; Mo -1.87 1.83 1.24; N 1.78 0.65 2.34; N -0.95 0.58 -2.81; N -3.11 0.65 0.19; Mo 3.11 -0.10 1.05; N 2.82 1.79 0.13; N -1.66 -1.75 2.43; Mo 2.47 -1.96 -1.39; Mo 0.64 -3.18 1.16; Mo -0.06 2.44 -2.45; Mo -2.72 -0.28 -2.22"}}}, {"hop": 4, "cell": 3, "between_sites_of": "Mo", "no_barrier": "The guest hardly rests at its start, as its path rises by under 0.05 eV, on the band or in the single points.", "left_the_site": "With no vacancy beside it, the guest slid 1.1 Å off the site.", "no_binding": "The pair falls from its start with hardly any barrier, so that is no resting place.", "doubts": ["At the start, the guest lies over 1 Å from its place in the hop of the host's own atom."], "substitution_energy_eV": {"r²SCAN": 3.54, "PBEsol": 3.35, "RPBE": 3.41}, "barrier_of_the_host's_own_atom_eV": {"r²SCAN": 1.16, "PBEsol": 1.19, "RPBE": 1.07}, "vacancy's_formation_energy_with_no_guest_eV": {"PBEsol": 1.6, "RPBE": 0.71}, "in_r²SCAN": {"with_no_vacancy": {"distance_from_the_site_Å": 1.1, "neighbours": {"Mo": {"count": 8, "shortest_Å": 2.75, "mean_Å": 3.06}, "N": {"count": 2, "shortest_Å": 2.46, "mean_Å": 2.52}}, "charge_e": 0.51, "volume_Å³": 20.4, "moment_μB": 0.0}, "at_the_start": {"neighbours": {"Mo": {"count": 6, "shortest_Å": 3.1, "mean_Å": 3.26}, "N": {"count": 2, "shortest_Å": 2.22, "mean_Å": 2.27}}, "charge_e": 1.29, "volume_Å³": 19.7, "moment_μB": 0.0, "atoms_near": "N 0.59 -0.46 2.09; N -1.71 -1.14 -1.07; N 1.17 2.08 1.22; N 0.90 -1.93 -1.68; N -2.15 -0.03 1.69; N -0.55 0.95 -2.57; N 2.60 0.33 -1.44; Mo -2.44 0.70 -1.79; Mo -0.77 2.79 -1.20; Mo 2.58 1.89 -0.05; Mo -0.80 -1.43 -2.83; Mo -0.81 0.40 3.28; Mo -3.25 -1.16 0.14; Mo 1.18 -3.27 -0.29; Mo 1.32 1.65 -2.78; Mo 1.99 0.93 2.74; N -2.72 2.24 -0.33"}}}], "run_times": ["r²SCAN relaxations and elastic bands in our DFT code, for a hop into a vacancy, 8 runs (111 atoms): 24 to 87 s each on one H100.", "searches for lower electronic states, and single points in r²SCAN, PBEsol and RPBE, in our DFT code, 6 runs (111 to 112 atoms): 28 to 104 s each on one H200.", "a search for paths on the learned potential PET-MAD-S 1.6, 4 runs (111 atoms): 72 to 842 s each on 4 vCPUs (AMD EPYC).", "searches for lower electronic states, and single points in r²SCAN, PBEsol and RPBE, in our DFT code, 9 runs (111 to 112 atoms): 33 to 118 s each on one H100.", "r²SCAN relaxations in our DFT code, of a guest on the host's site, 4 runs (112 atoms): 233 to 458 s each on 8 vCPUs (AMD EPYC 9755).", "r²SCAN relaxation of an element's crystal in our DFT code, 2 runs (1 to 2 atoms): 9 to 18 s each on 8 vCPUs (AMD EPYC).", "PBEsol relaxation of an element's crystal in our DFT code, 2 runs (1 to 2 atoms): 7 to 12 s each on 8 vCPUs (AMD EPYC).", "RPBE relaxation of an element's crystal in our DFT code, 2 runs (1 to 2 atoms): 6 to 13 s each on 8 vCPUs (AMD EPYC)."]}